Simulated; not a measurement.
{"formula": "ScAlWO6", "space_group": "P-31c", "property": "relaxed structure and formation energy", "method": {"name": "r²SCAN", "program": "dft", "known_error": "On oxides and halides in our tests, it missed measured formation enthalpies by 0.07 eV per atom and volumes by 1% on average. Its competing phases and elements may have used one too. Put on one zero, their energies agreed within 0.13 meV per atom in nine of ten, but about one magnetic run in fifty ended in another state."}, "notes": ["A learned potential took the relaxation's first steps, and DFT finished it. No distortion of lower symmetry was looked for, except any that an order of spins or orbitals brings, so the crystal may be unstable against one.", "The values with spin–orbit coupling rest on a further run, with no atom moved. All the others leave it out.", "The hull is built from a list of measured and predicted phases of these elements, in the same method. Most of those were relaxed by a learned potential and then loosely by DFT, which in a few left the potential's cell as it was.", "In our tests the cohesive energies of 22 transition metals missed by 0.4 eV per atom on average, and a compound carries its elements' errors in proportion.", "Our list of phases has no other structure of this formula, so none was compared.", "In a wide-gap oxide of Ti, V, Nb, Ta, Mo or W, the gap in r²SCAN is typically 0 to 15% below the measured edge of absorption, by our tests."], "structure": {"cell": {"a": 4.943, "c": 9.129}, "sites": [["Sc", "2b", 0, 0, 0], ["Al", "2c", "1/3", "2/3", 0.25], ["W", "2d", "2/3", "1/3", 0.25], ["O", "12i", 0.0024, 0.3542, 0.1363]], "relaxed_in": "r²SCAN", "before_relaxation": {"source": "a calculated one from the Alexandria database", "space_group": "P-31c", "cell": {"a": 5.012, "c": 9.227}, "sites": [["Sc", "2b", 0, 0, 0], ["Al", "2c", "1/3", "2/3", 0.25], ["W", "2d", "2/3", "1/3", 0.25], ["O", "12i", 0.0042, 0.3539, 0.136]]}}, "values": {"formation_energy_eV_per_atom": -2.996, "energy_above_hull_meV_per_atom": 44, "cohesive_energy_eV_per_atom": 6.62, "band_gap_eV": 3.32, "gap_is_direct": false, "least_direct_gap_eV": 3.34, "density_g_per_cm3": 6.05, "volume_Å3_per_atom": 10.73, "magnetic_order": "none", "formation_energy_with_spin_orbit_eV_per_atom": -2.991, "band_gap_with_spin_orbit_eV": 3.23, "least_direct_gap_with_spin_orbit_eV": 3.25, "dimensions_of_bonding": 3, "is_polar": false, "nearest_neighbours_Å": {"Al–O": 1.9, "W–O": 1.92, "Sc–O": 2.14}, "neighbours": {"Sc": "6 O at 2.14 Å [ScO₆ octahedron]", "Al": "6 O at 1.90 Å [AlO₆ octahedron, angles 84 to 93°]", "W": "6 O at 1.92 Å [WO₆ octahedron, angles 83 to 93°]", "O": "1 Al at 1.90 Å, 1 W at 1.92 Å and 1 Sc at 2.14 Å"}, "shortest_distances_of_other_pairs_Å": {"Al–W": 2.85, "Sc–Al": 3.65, "Sc–W": 3.65}, "lowest_mixture_of_other_formulas": [{"formula": "Sc2W3O12", "space_group": "Pbcn", "share_of_atoms": 0.472, "formation_energy_eV_per_atom": -2.795, "structure_is_from": "the Materials Project"}, {"formula": "Al2O3", "space_group": "R-3c", "share_of_atoms": 0.278, "formation_energy_eV_per_atom": -3.308, "structure_is_from": "the Materials Project"}, {"formula": "Sc2WO6", "space_group": "P321", "share_of_atoms": 0.25, "formation_energy_eV_per_atom": -3.208, "structure_is_by_analogy": true}], "energy_above_that_mixture_meV_per_atom": 44}, "notes_on_the_results": {"notes": ["Through its 6 O, Sc shares corners with 6 Al and 6 W. Through its 6 O, Al shares edges with 3 W, and corners with 6 Sc. Through its 6 O, W shares edges with 3 Al, and corners with 6 Sc.", "The formation energy is relative to hcp Sc (ferromagnetic in r²SCAN, unlike the real metal; the moments lower that metal by about 40 meV per Sc atom), fcc Al, bcc W and O₂ molecules.", "No moments survive from a start with parallel spins.", "The band gap is indirect, from a point near k = (0.18, 0, 0) to Γ. At their nearest, the two edges' k-points lie 0.27 Å⁻¹ apart. The least direct gap lies at Γ. Here k is in the reciprocal axes of the conventional cell."]}, "run_times": {"relaxation_and_ground_state": ["The learned potential PET-MAD, first guess at the structure, which DFT may not use (18 atoms): 15 s on 4 vCPUs (AMD EPYC).", "r²SCAN single point, 3 runs (18 atoms): from 10 s (48 k-points) to 17 s (256 k-points) on 4 vCPUs (AMD EPYC), summing to 43 s.", "r²SCAN relaxation (18 atoms, 75 k-points, 5 steps): 18 s on 4 vCPUs (AMD EPYC).", "r²SCAN single point with band energies, 2 runs (18 atoms, 75 k-points): 14 s (bands at 16 k-points) and 18 s (bands at 55 k-points) on 4 vCPUs (AMD EPYC).", "r²SCAN+SOC single point with band energies (18 atoms, 48 k-points, bands at 9 k-points): 10 s on 16 vCPUs (AMD EPYC).", "Together these used 9.9 vCPU-minutes."]}}